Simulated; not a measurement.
{"title": "Selective deposition: binding and first reactions of BuSH [butanethiol] on β-Si₃N₄(0001) with 6.0 Si–H and 6.0 NH per nm²", "notation": "A star marks what is bound to the surface.", "series": [{"series": "Selective deposition: BuSH [butanethiol] on each surface", "what_changes": "the surface"}, {"series": "Selective deposition: each inhibitor on β-Si₃N₄(0001) with 6.0 Si–H and 6.0 NH per nm²", "what_changes": "the inhibitor"}], "method": {"slab": "The slab was cut from the bulk crystal, with five atomic planes. Its lowest layers are held at the bulk's places, and their cut bonds are capped with H. Its top was annealed with the learned potential PET-MAD-S 1.6, and r²SCAN+rVV10 then chose among several forms. For this record DFT relaxed all but the 60 held atoms of the slab's 141 (Si₄₅N₆₀H₃₆), in a periodic cell of 13.16 by 13.16 Å at 120° (1.50 nm²) that is 30 Å high.", "dft": "Plane-wave PAW DFT, with a cutoff of 510 eV (around which the plane waves fade out), the Γ point alone, Gaussian smearing of 0.01 eV and a dipole correction. Each gas is one molecule in a box, at the same cutoff. Structures were converged on r²SCAN+rVV10's own forces, to 0.03 eV/Å unless a doubt says otherwise, by our optimiser, in which a learned potential only chooses the next point. Each energy is then a single point with a search for lower electronic states, magnetic ones included. The values in HSE06-D3(BJ), optB88-vdW, rev-vdW-DF2 and ωB97M-V are such single points on r²SCAN+rVV10's structures, and not those methods' own minima or saddles.", "search_for_poses": "Poses of the whole molecule were proposed by the learned potential PET-MAD-S 1.6.0 and another learned potential, from 240 starts and by brief heating. DFT relaxed 6 of the lowest. The bound state is the lowest that stayed whole, of those and of the reactions' own starts, and a lower one may exist.", "search_for_reactions": "The sorts of reaction were chosen by rule, from the molecule's groups and the face's sites. Each was searched with the potential PET-MAD (PET-MAD-S 1.6, learned from r²SCAN without spin), with D3(BJ) added, from many docked starts at a few sites of each kind and from the lowest poses, by climbing from half-made bonds and by driving them. A second search with a learned potential proposed further paths. DFT followed the likeliest paths of the likeliest sorts, going by their tops and by how firmly their products are held. A product is its own path's, and a lower one may lie at another site. A saddle has a negative curvature in DFT, and was followed down on both sides. No barrier was searched for between the gas, the bound state and a path's own start. A lower path, or another reaction altogether, may exist.", "warnings": "The optimiser's points go through the program's interface for dynamics, which can warn of a trajectory's energy whenever the search jumps to an unrelated structure. A real change of electronic state at a given structure shows against its single point, and is then listed as a doubt.", "states": "All of these are r²SCAN+rVV10's, unless a key names another method. An atom's number is its place in the cell, and a bonded neighbour is any atom within about 1.3 times the sum of the covalent radii, which at a saddle can be a mere contact. Energies count from the surface before the step, with any arriving gas far away. An imaginary wavenumber is from DFT's curvature along a direction that the optimiser's model gave, so its size is a lower limit. A slab's gap and edges are those of the whole thin slab at its k-points, surface states and underside included, so they aren't the material's own. Where a molecule has no bound empty level, its LUMO is a state of its box. The dipole is the whole cell's, and is positive where its positive end is on top. Lists of vibrations hold the other atoms still, and so can give a smaller imaginary one. Positions are those of the molecule and the atoms that hold it, with the vacuum along +z."}, "known_errors": ["This method's transition states missed our check against measurements: r²SCAN+rVV10 put 18 of 19, mostly of small molecules on silicon and metals, lower against the gas than experiments do, and was off by 0.38 eV on average (76% of their mean size, or 3.7 decades in a rate at 250 °C), and rev-vdW-DF2 by 0.30 eV (59%). A second check judged r²SCAN+rVV10's mean errors by pass marks that we fixed beforehand. Its measurements are mostly of small molecules, and its desorptions mostly of weakly bound ones, near 200 K. The 55 free-energy barriers to desorption from metals were 22% off, mostly too high, which passes, but is no better than guessing one value for all (rev-vdW-DF2 was 30% off, mostly too low, and misses). Without Au and Ag r²SCAN+rVV10's error is 32%, which would miss. The 31 on bare oxides and graphite were 18% off, which passes (rev-vdW-DF2 was 29% off, and misses). The 20 prefactors of desorption were 1.5 decades off, mostly too high, which only just passes, but is no better than guessing one value for all. The 16 free-energy barriers to a first reaction on metals were 26% off, mostly too low, which misses (rev-vdW-DF2 was 26% off, mostly too low, and misses). The 14 free-energy barriers to a layer's decomposition on metals were 51% off, mostly too high, which misses, and is no better than guessing one value for all (rev-vdW-DF2 was 50% off, and misses). The worst was four times too high, in a perfect layer that left its fragments no free site, and 3 more layers gave no value. The 10 chances that a precursor reacts at a collision were 4.2 decades off, too high in 8, which misses, and is no better than guessing one value for all (rev-vdW-DF2 was 4.0 decades off, too high in 8, and misses). About half of those references are our estimates from the dose that saturates a face, whereas the calculation is for its best site. The 12 chances that H₂ or CH₄ reacts at a collision with a metal were 1.6 decades off, too high in 12, which passes (rev-vdW-DF2 was 1.0 decades off, too high in 10, and passes). The 43 full layers' densities were 27% off, which misses. On metals the outcome was right for 42 of 43 molecules that react on heating, and 18 of 27 that leave whole, which misses. Another 5 of its slowest cases hadn't ended. No rate was checked for a precursor of Mo, Ru or Hf, on a native oxide, or for any precursor on a layer.", "In r²SCAN+rVV10, 39 bound states moved by 0.02 eV on average (1% of the binding), and by 0.2 eV at most. The tops of 34 fastest reactions moved by 0.11 eV (11% of the barrier): four were lower by 0.1 to 0.5 eV, and three were higher, the worst by 0.8 and 1.2 eV. Once a slower reaction's top fell by 0.5 eV, which made it the fastest. Both searches share their potentials and their rules for sites, so they can miss the same path.", "Outside the rates, energies are electronic ones, extrapolated to no smearing, with no zero-point, thermal or entropy terms and no spin–orbit coupling. They hold for this slab and coverage, and the slab's size wasn't varied for this case.", "The face is one ideal slab, without steps, defects or impurities other than any that its description names, and it carries one such molecule in each cell.", "These are calculated steps on ideal slabs, and no forecast of whether or where a film grows, even where the methods agree. A rule that we built on such steps called 22 of 50 published cases of selective deposition rightly (44%), where always saying “no selectivity” gets 25."], "doubts": ["The crystal's own narrow channels run straight through the slab, to its held back."], "binding": {"value": {"quantity": "adsorption energy, which is negative where it binds. With its sign turned it's the barrier to desorption, if none lies in the way of adsorption", "eV": {"r²SCAN+rVV10": -0.56, "HSE06-D3(BJ)": -0.67, "optB88-vdW": -0.68, "rev-vdW-DF2": -0.53, "ωB97M-V": -0.63}, "agreement": "The slab's 5 methods with dispersion agree on the sign, and span 0.15 eV, or 27% of r²SCAN+rVV10's value."}, "relaxed_poses_above_the_lowest_in_r²SCAN+rVV10_eV": "0.00, 0.01, 0.02, 0.02, 0.02, 0.08. These are the relaxations' own energies, before any search for a lower magnetic state.", "held_by": "1 hydrogen bond between its S and the face's H", "shortest_distances_Å": {"its S to the face's H": 2.64}, "states": {"the surface alone": {"bonded_neighbours_Å": {"H124": "N100 1.01", "H127": "N103 1.01"}, "bader_charges_e": {"H124": 0.39, "H127": 0.39}, "gap_eV": {"r²SCAN+rVV10": 4.58, "HSE06-D3(BJ)": 4.99}, "band_edges_from_the_vacuum_eV": {"r²SCAN+rVV10": {"highest_filled": -5.17, "lowest_empty": -0.59}, "HSE06-D3(BJ)": {"highest_filled": -5.73, "lowest_empty": -0.74}}, "dipole_e_Å": -0.03}, "the free molecule": {"bonded_neighbours_Å": {"S146": "H156 1.34, C145 1.82"}, "bader_charges_e": {"S146": 0.0}, "homo_lumo_gap_eV": {"r²SCAN+rVV10": 5.37, "HSE06-D3(BJ)": 5.76}}, "the bound molecule": {"bonded_neighbours_Å": {"H124": "N100 1.02", "H127": "N103 1.01", "S146": "H156 1.34, C145 1.83"}, "bader_charges_e": {"H124": 0.4, "H127": 0.4, "S146": -0.03, "sum over the atoms from the gas": 0.01}, "gap_eV": {"r²SCAN+rVV10": 4.42, "HSE06-D3(BJ)": 4.87}, "dipole_e_Å": 0.18}}, "vibrations": {"method": "r²SCAN+rVV10, harmonic, with imaginary wavenumbers written as negative", "moving_atoms": "C4H10S", "zero_point_energy_less_the_reactants_eV": 0.02, "wavenumbers_per_cm": [3094, 3087, 3083, 3056, 3032, 3028, 3014, 3004, 2996, 2664, 1502, 1493, 1488, 1476, 1467, 1397, 1378, 1335, 1324, 1306, 1253, 1230, 1134, 1106, 1064, 1026, 952, 907, 853, 767, 730, 708, 398, 335, 262, 255, 161, 148, 137, 103, 65, 52, 44, 31, 25]}, "positions_Å": "N100 4.60 2.48 12.95; N103 2.13 -1.05 12.95; H124 4.50 1.88 13.77; H127 2.65 -0.83 13.79; C142 6.22 5.10 16.86; C143 4.99 4.23 17.06; C144 5.20 2.82 16.51; C145 3.93 1.99 16.57; S146 4.08 0.32 15.85; H147 7.08 4.68 17.39; H148 6.48 5.16 15.80; H149 6.06 6.11 17.23; H150 4.13 4.68 16.55; H151 4.72 4.17 18.12; H152 5.55 2.89 15.48; H153 5.99 2.32 17.07; H154 3.13 2.45 15.99; H155 3.57 1.89 17.60; H156 5.17 -0.06 16.55"}, "reactions": [{"sort": "coupling of its S–H with the face's Si–H, which frees H₂", "equation": "Si–H* + BuSH → Si–SBu* + H₂", "reacting_bonds": {"where_the_path's_search_began": "at a SiH bonded to three N, with that group's own hydrogen", "bonds_to_form": ["H133–H156", "S146–Si85"], "bonds_to_break": ["Si85–H133", "S146–H156"]}, "outcome": "One saddle was found on the path.", "clusters": "A value “on a cluster” is the slab's in ωB97M-V, plus the named method's less ωB97M-V's on C4H17N3SSi, which is cut from each structure around the reacting atoms, with H on its 5 cut bonds. A gas is its own cluster. Those runs are the DFT code's, all-electron and scalar-relativistic, with the functionals in x2c-TZVPPall with added diffuse functions, and with no counterpoise correction. CCSD(T) is on restricted Hartree–Fock orbitals, with a frozen core and frozen natural orbitals, in x2c-TZVPPall, and MP2 adds the step to x2c-QZVPPall with diffuse functions, without extrapolating. Whatever the cluster leaves out, such as most of a molecule's binding by dispersion, stays the hybrid's. As a test of the cut, the change from r²SCAN+rVV10 to ωB97M-V in the barrier differs by 0.03 eV between cluster and slab, or 2% of that value.", "values": [{"quantity": "barrier, from the bound molecule to the highest saddle", "eV": {"r²SCAN+rVV10": 2.02, "HSE06-D3(BJ)": 2.08, "optB88-vdW": 2.09, "rev-vdW-DF2": 1.99, "ωB97M-V": 2.31}, "agreement": "The slab's 5 methods with dispersion span 0.32 eV, or 16% of r²SCAN+rVV10's value."}, {"quantity": "energy of the highest saddle, from the reactants apart", "eV": {"r²SCAN+rVV10": 1.46, "CCSD(T) on a cluster": 1.71, "HSE06-D3(BJ)": 1.41, "optB88-vdW": 1.41, "rev-vdW-DF2": 1.47, "ωB97M-V": 1.68}, "agreement": "The slab's 5 methods with dispersion agree on the sign, and span 0.27 eV, or 18% of r²SCAN+rVV10's value."}, {"quantity": "reaction energy with all the products on the surface, from the reactants apart", "eV": {"r²SCAN+rVV10": -0.75, "CCSD(T) on a cluster": -0.77, "HSE06-D3(BJ)": -0.84, "optB88-vdW": -0.86, "rev-vdW-DF2": -0.74, "ωB97M-V": -0.76}, "agreement": "The slab's 5 methods with dispersion agree on the sign, and span 0.12 eV, or 16% of r²SCAN+rVV10's value."}, {"quantity": "reaction energy with the by-product in the gas, from the reactants apart", "eV": {"r²SCAN+rVV10": -0.69, "CCSD(T) on a cluster": -0.69, "HSE06-D3(BJ)": -0.76, "optB88-vdW": -0.77, "rev-vdW-DF2": -0.67, "ωB97M-V": -0.69}, "agreement": "The slab's 5 methods with dispersion agree on the sign, and span 0.10 eV, or 14% of r²SCAN+rVV10's value."}, {"quantity": "desorption energy of the by-product, which includes the surface's relaxation afterwards, with no barrier searched for", "eV": {"r²SCAN+rVV10": 0.06, "CCSD(T) on a cluster": 0.08, "HSE06-D3(BJ)": 0.08, "optB88-vdW": 0.09, "rev-vdW-DF2": 0.07, "ωB97M-V": 0.08}, "agreement": "The slab's 5 methods with dispersion agree on the sign, and span 0.03 eV, about a value near zero."}], "states": [{"state": "the path's start", "is": "a minimum", "energy_eV": -0.43, "lengths_Å": {"H133–H156": 2.25, "S146–Si85": 3.81, "Si85–H133": 1.47, "S146–H156": 1.34}, "bonded_neighbours_Å": {"Si85": "H133 1.47, N99 1.71, N94 1.73, N79 1.73", "H133": "Si85 1.47", "S146": "H156 1.34, C145 1.83", "H156": "S146 1.34"}, "bader_charges_e": {"Si85": 3.13, "H133": -0.72, "S146": -0.03, "H156": -0.03, "sum over the atoms from the gas": 0.0}, "gap_eV": {"r²SCAN+rVV10": 4.52, "HSE06-D3(BJ)": 4.96}, "dipole_e_Å": 0.02}, {"state": "the saddle", "is": "a saddle", "energy_eV": 1.46, "lengths_Å": {"H133–H156": 0.93, "S146–Si85": 2.59, "Si85–H133": 1.71, "S146–H156": 1.74}, "angles_deg": {"Si85–H133–H156": 78, "S146–H156–H133": 154, "H133–Si85–S146": 71, "H156–S146–Si85": 43}, "imaginary_wavenumber_per_cm": 840, "bonded_neighbours_Å": {"Si85": "N99 1.70, N94 1.71, N79 1.76, H133 1.71, H156 1.77, S146 2.59", "H133": "H156 0.93, Si85 1.71", "S146": "H156 1.74, C145 1.82, Si85 2.59", "H156": "H133 0.93, S146 1.74, Si85 1.77"}, "bader_charges_e": {"Si85": 3.12, "H133": -0.39, "S146": -0.49, "H156": 0.12}, "gap_eV": {"r²SCAN+rVV10": 4.48, "HSE06-D3(BJ)": 4.97}, "dipole_e_Å": -0.14}, {"state": "the path's end", "is": "a minimum", "energy_eV": -0.75, "lengths_Å": {"H133–H156": 0.74, "S146–Si85": 2.16, "Si85–H133": 6.02, "S146–H156": 4.68}, "bonded_neighbours_Å": {"Si85": "N99 1.71, N94 1.72, N79 1.73, S146 2.16", "H133": "H156 0.74", "S146": "C145 1.84, Si85 2.16", "H156": "H133 0.74"}, "bader_charges_e": {"Si85": 3.12, "H133": 0.0, "S146": -0.78, "H156": 0.0}, "gap_eV": {"r²SCAN+rVV10": 4.54, "HSE06-D3(BJ)": 4.98}, "dipole_e_Å": 0.05}, {"state": "the surface after the step", "is": "a minimum", "lengths_Å": {"S146–Si85": 2.16}, "bonded_neighbours_Å": {"Si85": "N99 1.71, N94 1.72, N79 1.73, S146 2.16", "S146": "C145 1.84, Si85 2.16"}, "bader_charges_e": {"Si85": 3.12, "S146": -0.78}, "gap_eV": {"r²SCAN+rVV10": 4.53, "HSE06-D3(BJ)": 4.96}, "band_edges_from_the_vacuum_eV": {"r²SCAN+rVV10": {"highest_filled": -5.08, "lowest_empty": -0.55}, "HSE06-D3(BJ)": {"highest_filled": -5.66, "lowest_empty": -0.7}}, "dipole_e_Å": 0.04}, {"state": "the leaving gas", "is": "a molecule of H₂", "lengths_Å": {"H133–H156": 0.74}, "bonded_neighbours_Å": {"H133": "H156 0.74", "H156": "H133 0.74"}, "bader_charges_e": {"H133": 0.0, "H156": 0.0}, "homo_lumo_gap_eV": {"r²SCAN+rVV10": 10.91, "HSE06-D3(BJ)": 11.49}}], "vibrations_at_its_top": {"method": "r²SCAN+rVV10, harmonic, with imaginary wavenumbers written as negative", "moving_atoms": "C4H11SSi", "zero_point_energy_less_the_reactants_eV": -0.03, "wavenumbers_per_cm": [3081, 3069, 3067, 3049, 3045, 3017, 2996, 2988, 2969, 2183, 1499, 1492, 1484, 1477, 1468, 1448, 1391, 1371, 1368, 1318, 1298, 1244, 1195, 1172, 1110, 1077, 1066, 1050, 976, 920, 879, 801, 744, 733, 665, 613, 575, 474, 405, 366, 290, 273, 206, 193, 146, 97, 81, 62, 49, 30, -819]}, "positions_Å": {"the saddle": "N79 1.95 1.39 11.56; Si85 1.53 2.21 13.06; N94 2.22 3.77 13.18; N99 -0.16 2.36 12.92; H133 2.84 1.31 13.70; C142 4.56 0.03 16.14; C143 3.45 0.17 17.17; C144 3.06 1.61 17.48; C145 2.52 2.41 16.29; S146 1.03 1.68 15.54; H147 4.23 0.35 15.14; H148 5.43 0.64 16.40; H149 4.89 -1.01 16.05; H150 3.78 -0.30 18.11; H151 2.57 -0.38 16.84; H152 2.30 1.61 18.27; H153 3.93 2.15 17.88; H154 3.29 2.47 15.51; H155 2.30 3.43 16.59; H156 2.17 1.16 14.33", "the surface after the step": "N79 1.97 1.38 11.56; Si85 1.53 2.21 13.03; N94 2.19 3.79 13.14; N99 -0.16 2.38 12.94; C142 5.09 2.13 17.08; C143 3.87 1.35 17.54; C144 2.56 2.12 17.41; C145 2.25 2.62 16.00; S146 2.07 1.19 14.86; H147 5.08 2.31 16.00; H148 5.15 3.10 17.57; H149 6.01 1.59 17.30; H150 3.99 1.07 18.59; H151 3.80 0.41 16.98; H152 1.73 1.51 17.76; H153 2.60 3.01 18.05; H154 3.05 3.27 15.63; H155 1.33 3.19 15.99"}}, {"sort": "scission of its S–H bond", "equation": "BuSH → SBu* + H*, by S–H scission, opening one of the face's Si–N bonds", "reacting_bonds": {"where_the_path's_search_began": "with the molecule's H brought to an N atom bonded to three Si, and its S to a SiH bonded to three N, across the bond between those", "bonds_to_form": ["H156–N94", "S146–Si88"], "bonds_to_break": ["S146–H156", "N94–Si88"]}, "outcome": "One saddle was found on the path. Another proposed path has a saddle 0.18 eV lower in r²SCAN+rVV10, but was passed over, as its product was poorer or its other stages higher or not found.", "values": [{"quantity": "barrier, from the bound molecule to the highest saddle", "eV": {"r²SCAN+rVV10": 1.91, "HSE06-D3(BJ)": 1.86, "optB88-vdW": 1.91, "rev-vdW-DF2": 1.83, "ωB97M-V": 2.05}, "agreement": "The slab's 5 methods with dispersion span 0.22 eV, or 12% of r²SCAN+rVV10's value."}, {"quantity": "energy of the highest saddle, from the reactants apart", "eV": {"r²SCAN+rVV10": 1.35, "HSE06-D3(BJ)": 1.19, "optB88-vdW": 1.23, "rev-vdW-DF2": 1.31, "ωB97M-V": 1.42}, "agreement": "The slab's 5 methods with dispersion agree on the sign, and span 0.23 eV, or 17% of r²SCAN+rVV10's value."}, {"quantity": "reaction energy with all the products on the surface, from the reactants apart", "eV": {"r²SCAN+rVV10": 0.52, "HSE06-D3(BJ)": 0.32, "optB88-vdW": 0.47, "rev-vdW-DF2": 0.57, "ωB97M-V": 0.49}, "agreement": "The slab's 5 methods with dispersion agree on the sign, and span 0.25 eV, or 48% of r²SCAN+rVV10's value."}], "states": [{"state": "the saddle", "is": "a saddle", "energy_eV": 1.35, "lengths_Å": {"H156–N94": 1.03, "S146–Si88": 2.41, "S146–H156": 2.08, "N94–Si88": 1.98}, "angles_deg": {"S146–H156–N94": 126, "Si88–N94–H156": 94, "H156–S146–Si88": 61, "N94–Si88–S146": 79}, "imaginary_wavenumber_per_cm": 103, "bonded_neighbours_Å": {"Si88": "H136 1.47, N100 1.72, N82 1.84, N94 1.98, S146 2.41", "N94": "H156 1.03, Si91 1.81, Si85 1.82, Si88 1.98", "S146": "C145 1.81, Si88 2.41", "H156": "N94 1.03"}, "bader_charges_e": {"Si88": 2.97, "N94": -2.04, "S146": -0.69, "H156": 0.4, "sum over the atoms from the gas": -0.3}, "gap_eV": {"r²SCAN+rVV10": 4.07, "HSE06-D3(BJ)": 4.39}, "dipole_e_Å": -0.36}, {"state": "the path's end", "is": "a minimum", "energy_eV": 0.52, "lengths_Å": {"H156–N94": 1.01, "S146–Si88": 2.19, "S146–H156": 2.2, "N94–Si88": 3.15}, "bonded_neighbours_Å": {"Si88": "H136 1.47, N100 1.71, N82 1.74, S146 2.19", "N94": "H156 1.01, Si85 1.71, Si91 1.72", "S146": "C145 1.83, Si88 2.19", "H156": "N94 1.01"}, "bader_charges_e": {"Si88": 3.0, "N94": -2.02, "S146": -0.78, "H156": 0.4, "sum over the atoms from the gas": -0.31}, "gap_eV": {"r²SCAN+rVV10": 4.54, "HSE06-D3(BJ)": 5.0}, "dipole_e_Å": 0.05}]}], "rates": {"about": "Rates are by transition-state theory, from each named method's energies on r²SCAN+rVV10's structures, with a value for each temperature. The spread is the range of the methods' logarithms. rev-vdW-DF2 and optB88-vdW are close kin, so their agreement shows little. Gases are ideal, with their translation, rigid rotation, symmetry number and spin. Calculated vibrations are r²SCAN+rVV10's harmonic ones, of the whole molecule and of the surface's light atoms that it engages. A small imaginary one counts as real, and any under 50 cm⁻¹ is raised to that. Estimated vibrations come from a rule of ours, which turns a gas's rigid motions into soft vibrations and is fitted to calculated ones, so their prefactors are only typical ones. On 919 calculated states, most of them outside that fit, it misses the free energy's thermal part by 12% on average (about 13-fold in a rate at 280 °C), and by far more with bulky ligands, so it's shifted to match a like calculated state where there is one. Every site is taken to cover 0.2 nm², to match the calculated one, to ignore its neighbours and to trap each molecule that strikes it while it's empty. Desorption follows from that by detailed balance. “At once” marks a constant over kT/h, about 10¹³ s⁻¹, where this theory fails and no spread is given. A reaction's rate is how fast an unreacted site is converted for good, if that were its only reaction. A product can fall back until its by-product leaves, or until a further step uses it up, which is assumed to take a second. Only the time that a site spends unreacted is counted, so a rate can exceed that step's. The rate includes the wait for a molecule, so it can't exceed the collisions, and methods that all reach that limit may still differ on the barrier. Tunnelling, other conformers and a weakly bound molecule's free gliding are left out, so the spread isn't the whole error. These are single steps on an ideal face, and not rates of growth.", "celsius": [150, 250, 350, 450], "gas_pressure_Pa": 10, "log10_collisions_with_a_site_per_second": [4.4, 4.4, 4.3, 4.3], "the_whole_molecule": {"vibrations": "calculated", "entropy_of_adsorption_J_per_mol_K_at_250_C_and_1_bar": -162, "desorption": {"log10_prefactor_per_second_at_250_C": 16.7, "arrhenius_activation_energy_eV_at_250_C": {"r²SCAN+rVV10": 0.44, "rev-vdW-DF2": 0.42, "optB88-vdW": 0.57, "HSE06-D3(BJ)": 0.56, "ωB97M-V": 0.52}, "log10_rate_constant_per_second": {"r²SCAN+rVV10": [11.3, 12.4, 13.0, "at once"], "rev-vdW-DF2": [11.7, 12.6, "at once", "at once"], "optB88-vdW": [9.9, 11.2, 12.1, 12.7], "HSE06-D3(BJ)": [9.9, 11.2, 12.1, 12.7], "ωB97M-V": [10.4, 11.7, 12.4, 13.0], "spread": [1.8, 1.4, null, null]}}, "log10_share_of_sites_taken_if_it_did_not_react": {"r²SCAN+rVV10": [-6.9, -8.0, -8.7, -9.2], "rev-vdW-DF2": [-7.2, -8.3, -8.9, -9.4], "optB88-vdW": [-5.4, -6.8, -7.7, -8.3], "HSE06-D3(BJ)": [-5.5, -6.9, -7.8, -8.4], "ωB97M-V": [-6.0, -7.3, -8.1, -8.7], "spread": [1.8, 1.5, 1.2, 1.1]}}, "reactions": [{"equation": "Si–H* + BuSH → Si–SBu* + H₂", "vibrations": "calculated", "over_its_transition_state_from_the_bound_molecule": {"log10_prefactor_per_second_at_250_C": 11.6, "arrhenius_activation_energy_eV_at_250_C": {"r²SCAN+rVV10": 1.95, "rev-vdW-DF2": 1.93, "optB88-vdW": 2.02, "HSE06-D3(BJ)": 2.02, "ωB97M-V": 2.25}, "log10_rate_constant_per_second": {"r²SCAN+rVV10": [-11.6, -7.2, -4.2, -2.0], "rev-vdW-DF2": [-11.3, -6.9, -4.0, -1.8], "optB88-vdW": [-12.5, -7.9, -4.7, -2.5], "HSE06-D3(BJ)": [-12.4, -7.8, -4.7, -2.4], "ωB97M-V": [-15.1, -10.0, -6.5, -4.0], "spread": [3.8, 3.1, 2.5, 2.2]}}, "log10_reverse_rate_constant_per_second": {"r²SCAN+rVV10": [-16.0, -11.0, -7.6, -5.2], "rev-vdW-DF2": [-15.9, -10.9, -7.6, -5.2], "optB88-vdW": [-16.7, -11.6, -8.1, -5.6], "HSE06-D3(BJ)": [-16.5, -11.4, -8.0, -5.5], "ωB97M-V": [-18.8, -13.3, -9.6, -6.9], "spread": [2.9, 2.4, 2.0, 1.7]}, "desorption_of_its_by_product": {"log10_prefactor_per_second_at_250_C": 12.5, "log10_rate_constant_per_second": {"r²SCAN+rVV10": ["at once", 12.9, 12.8, 12.8], "rev-vdW-DF2": [12.8, 12.8, 12.7, 12.7], "optB88-vdW": [12.6, 12.6, 12.6, 12.5], "HSE06-D3(BJ)": [12.6, 12.6, 12.6, 12.6], "ωB97M-V": [12.7, 12.7, 12.6, 12.6], "spread": [null, 0.3, 0.2, 0.3]}}, "log10_chance_that_a_colliding_molecule_reacts_before_it_leaves": {"r²SCAN+rVV10": [-23.0, -19.6, -17.2, -15.5], "rev-vdW-DF2": [-23.0, -19.6, -17.2, -15.5], "optB88-vdW": [-22.3, -19.1, -16.8, -15.1], "HSE06-D3(BJ)": [-22.3, -19.0, -16.8, -15.1], "ωB97M-V": [-25.6, -21.7, -19.0, -17.0], "spread": [3.3, 2.7, 2.2, 1.9]}, "log10_rate_per_site_per_second_if_it_were_the_only_reaction": {"r²SCAN+rVV10": [-18.5, -15.2, -12.9, -11.2], "rev-vdW-DF2": [-18.6, -15.2, -12.9, -11.2], "optB88-vdW": [-17.9, -14.7, -12.4, -10.8], "HSE06-D3(BJ)": [-17.9, -14.7, -12.4, -10.8], "ωB97M-V": [-21.2, -17.3, -14.6, -12.7], "spread": [3.3, 2.6, 2.2, 1.9]}}, {"equation": "BuSH → SBu* + H*, by S–H scission, opening one of the face's Si–N bonds", "note": "By r²SCAN+rVV10 at 150 °C its product mostly falls back, so its rate rests on the assumed further step, and would be higher if that is quicker.", "vibrations": "calculated and estimated", "over_its_transition_state_from_the_bound_molecule": {"log10_prefactor_per_second_at_250_C": 11.6, "log10_rate_constant_per_second": {"r²SCAN+rVV10": [-11.6, -7.2, -4.2, -2.0], "rev-vdW-DF2": [-10.7, -6.4, -3.5, -1.4], "optB88-vdW": [-11.6, -7.2, -4.2, -2.0], "HSE06-D3(BJ)": [-11.0, -6.7, -3.7, -1.6], "ωB97M-V": [-13.3, -8.5, -5.3, -2.9], "spread": [2.6, 2.1, 1.8, 1.5]}}, "log10_rate_per_site_per_second_if_it_were_the_only_reaction": {"r²SCAN+rVV10": [-21.2, -19.8, -18.9, -18.2], "rev-vdW-DF2": [-21.9, -20.4, -19.3, -18.6], "optB88-vdW": [-20.6, -19.3, -18.5, -17.8], "HSE06-D3(BJ)": [-18.9, -18.0, -17.3, -16.8], "ωB97M-V": [-20.9, -19.6, -18.7, -18.0], "spread": [3.0, 2.4, 2.0, 1.8]}}]}, "run_times": ["placing of the adsorbate's starts, by geometry alone: 4 s on 4 vCPUs (Intel Xeon).", "relaxations with a learned potential, and not DFT, 2 runs (156 atoms): 2 to 36 s each on one shared H100.", "anneals by molecular dynamics, and relaxations with a learned potential, and not DFT, 3 runs (154 to 156 atoms): 67 to 84 s each on one shared H100.", "search for poses with the learned potential PET-MAD-S 1.6.0 and D3 (156 atoms): 2,476 s on 16 vCPUs (AMD EPYC).", "r²SCAN+rVV10 relaxation, with the learned potential PET-MAD choosing the steps, 12 runs (141 to 156 atoms): 39 to 235 s each on 16 vCPUs (AMD EPYC, Intel Xeon).", "r²SCAN+rVV10 single point, with a search for lower electronic states, 13 runs (141 to 156 atoms): 54 to 240 s each on 16 vCPUs (AMD EPYC, Intel Xeon).", "r²SCAN+rVV10 relaxation of a molecule in the DFT code, with the learned potential PET-MAD choosing the steps, 2 runs (2 to 15 atoms): 19 to 24 s each on 8 vCPUs (AMD EPYC, Intel Xeon).", "r²SCAN+rVV10 single point of a molecule in the DFT code, with a search for lower electronic states, 2 runs (2 to 15 atoms): 25 to 36 s each on 8 vCPUs (AMD EPYC, Intel Xeon).", "search for the step's paths with the learned potential PET-MAD and D3(BJ), 2 runs (156 atoms): 3,637 to 6,160 s each on 16 vCPUs (AMD EPYC).", "first guesses at the step's saddles with the learned potential PET-MAD and D3(BJ), 2 runs (156 atoms): 456 to 770 s each on 16 vCPUs (AMD EPYC, Intel Xeon).", "searches for saddles and their ends with a learned potential, and not DFT, 6 runs (156 atoms): 37 to 248 s each on one shared H100.", "turning groups about their bonds, with no energies, 2 runs: 5 to 6 s each on 4 vCPUs (AMD EPYC).", "checks of the proposed structures with the learned potential PET-MAD and D3(BJ), 2 runs (156 atoms): 153 to 240 s each on 8 vCPUs (AMD EPYC).", "r²SCAN+rVV10 search for saddles and their ends in the DFT code, with the learned potential PET-MAD choosing the steps, 2 runs (156 atoms): 650 to 1,446 s each on 32 vCPUs (AMD EPYC, Intel Xeon).", "rev-vdW-DF2 single point of a molecule in the DFT code, with a search for lower electronic states, 2 runs (2 to 15 atoms): 12 to 18 s each on 8 vCPUs (AMD EPYC).", "optB88-vdW single point of a molecule in the DFT code, with a search for lower electronic states, 2 runs (2 to 15 atoms): 12 to 19 s each on 8 vCPUs (AMD EPYC).", "HSE06-D3(BJ) single point of a molecule in the DFT code, with a search for lower electronic states, 2 runs (2 to 15 atoms): 11 to 35 s each on 8 vCPUs (AMD EPYC).", "ωB97M-V single point of a molecule in the DFT code, with a search for lower electronic states, 2 runs (2 to 15 atoms): 32 to 89 s each on 8 vCPUs (AMD EPYC).", "rev-vdW-DF2 single point, with a search for lower electronic states, 2 runs (141 to 156 atoms): 41 to 105 s each on 16 vCPUs (AMD EPYC, Intel Xeon).", "optB88-vdW single point, with a search for lower electronic states, 2 runs (141 to 156 atoms): 41 to 61 s each on 16 vCPUs (AMD EPYC, Intel Xeon).", "HSE06-D3(BJ) single point, with a search for lower electronic states, 2 runs (141 to 156 atoms): 206 to 646 s each on 16 vCPUs (Intel Xeon).", "ωB97M-V single point, with a search for lower electronic states, 2 runs (141 to 156 atoms): 958 to 1,881 s each on 16 vCPUs (Intel Xeon).", "rev-vdW-DF2 single points on 3 structures in the DFT code, with a search for lower electronic states (156 atoms): 346 s on 16 vCPUs (AMD EPYC).", "optB88-vdW single points on 3 structures in the DFT code, with a search for lower electronic states (156 atoms): 171 s on 16 vCPUs (AMD EPYC).", "HSE06-D3(BJ) single points on 3 structures in the DFT code, with a search for lower electronic states (156 atoms): 612 s on 16 vCPUs (AMD EPYC).", "ωB97M-V single points on 3 structures in the DFT code, with a search for lower electronic states (156 atoms): 4,952 s on 16 vCPUs (Intel Xeon).", "rev-vdW-DF2 single points on 4 structures in the DFT code, with a search for lower electronic states (156 atoms): 624 s on 16 vCPUs (Intel Xeon).", "optB88-vdW single points on 4 structures in the DFT code, with a search for lower electronic states (156 atoms): 293 s on 16 vCPUs (Intel Xeon).", "HSE06-D3(BJ) single points on 4 structures in the DFT code, with a search for lower electronic states (156 atoms): 771 s on 16 vCPUs (AMD EPYC).", "ωB97M-V single points on 4 structures in the DFT code, with a search for lower electronic states (156 atoms): 3,116 s on 16 vCPUs (AMD EPYC).", "r²SCAN+rVV10 force constants by finite differences in the DFT code, 9 runs (141 to 156 atoms): 403 to 1,837 s each on 16 vCPUs (AMD EPYC, Intel Xeon).", "r²SCAN+rVV10 force constants by finite differences in the DFT code, 2 runs (2 to 15 atoms): 29 to 335 s each on 8 vCPUs (AMD EPYC).", "single points of a molecule or a capped cluster in HSE06-D3(BJ), ωB97M-V, r²SCAN+rVV10, in a triple-zeta basis, in the DFT code, 7 runs (2 to 26 atoms): 3 to 24 s each on 8 vCPUs (AMD EPYC, Intel Xeon).", "CCSD(T) of a molecule or a capped cluster in a triple-zeta basis, with MP2 in a quadruple-zeta one, in the DFT code, 3 runs (2 to 15 atoms): 3 to 66 s each on 8 vCPUs (AMD EPYC, Intel Xeon).", "CCSD(T) of a molecule or a capped cluster in a triple-zeta basis, with MP2 in a quadruple-zeta one, in the DFT code, 4 runs (24 to 26 atoms): 171 to 504 s each on 16 vCPUs (AMD EPYC, Intel Xeon)."]}